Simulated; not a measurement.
{"material": "amorphous Si₀.₅Sm₀.₅O₁.₂₇N₀.₃₂ on GaN", "family": "amorphous insulators on GaN and silicon carbide", "design": {"channel": "GaN", "host": "Sm", "guest": "Si", "share": 0.5, "nitrogen": 0.2}, "what": "one periodic stack of amorphous Si₀.₅Sm₀.₅O₁.₂₇N₀.₃₂ and GaN(0001), with two interfaces", "formula": "Ga120Sm22H18N136O62Si22", "method": "Quenched from the melt with the learned potential PET-MAD, and partly relaxed in r²SCAN (our DFT code) with the channel's inner planes held. The barriers use this stack's line-up, HSE06 edges for the channel, and dielectric-dependent PBE0 edges for the vibrating glass. The channel is two mirrored halves, whose backs are capped with hydrogen and face each other across a gap.", "check_against_measurements": {"summary": "Barriers for holes were compared with 18 photoemission values from three groups, mostly of simple oxides on GaN. A change of insulator within one group's values was 0.63 eV off, against 1.03 eV for predicting no change, but among the metal oxides alone it was hardly better than predicting no change. Barriers for electrons failed the same check (1.6 eV off, no better than no change), and oxynitrides, the interface's own dipole and the other properties are unchecked.", "properties": {"barrier for holes": {"bar": "missed, with an error in a change of 0.63 eV, where 0.5 was allowed and predicting no change gives 1.03", "least_change_taken_as_resolved": "0.65 eV"}}, "failed": {"barrier for electrons": "an error in a change of 1.63 eV, against a bar of 0.50 and 1.60 for predicting no change"}}, "known_limit": "Against 12 measured cases on GaN and SiC, ten of this method's conduction edges were within about 0.8 eV, as often high as low. MgO's was about 3 eV too low, and that of an oxide of Al and Ti 1.5 eV too high. So a change in the barrier for electrons between insulators was no better than predicting none. Where our DFT code holds a lanthanide's 4f shell in the core, it uses pslibrary's PAW files with an added f projector. That projector was set by agreement with VASP, so a repeat in VASP isn't wholly independent.", "caveats": ["The learned potential treated Sm as Y. DFT has Sm with its 4f shell in the core, so the edges leave out any 4f levels.", "By our own rule, a cell is partly crystallised if its cations' strongest Bragg peak is over half a perfect crystal's. Glassy ones have 0.15 to 0.4 of it, and some lie between.", "The hybrid's gaps of these glasses can miss those of real films by about 2 eV either way. Silica's is 9.9 eV against a measured 8.9 (Afanas'ev and Stesmans, 2000), and MgO's barriers on GaN are 2.3 eV for holes and 0.1 for electrons, against a measured 1.2 and 2.8 (Supardan and colleagues, 2019)."], "against_photoemission": "This very pair wasn't compared. In the check's SiO₂ on GaN, the barrier for holes is within 0.1 eV of the median of 2 series of measurements (whose values span 1.2 eV). Nitrogen moves the valence edge, and this design may miss by another amount.", "quench_ps": 13.8, "partly_crystallised": false, "strongest_bragg_peak_of_the_cations": 0.161, "barriers_ev": {"electrons": 2.205, "holes": 0.074}, "r2scan_gap_at_one_k_point_ev": 1.348, "largest_force_left_ev_angstrom": 0.162, "structure_from_learned_potential": {"lattice_angstrom": [[9.567, 5.524, 0.0], [-9.567, 5.524, 0.0], [0.0, 0.0, 46.595]], "sites_fractional": [["Ga", 0.0104, 0.5043, 0.6047], ["Ga", 0.173, 0.8386, 0.6048], ["Ga", 0.0093, 0.0093, 0.6007], ["Ga", 0.1782, 0.3419, 0.6024], ["Ga", 0.3426, 0.6745, 0.5996], ["Ga", 0.342, 0.1742, 0.6001], ["Ga", 0.5107, 0.5095, 0.6073], ["Ga", 0.6754, 0.8384, 0.5992], ["Ga", 0.5098, 0.0062, 0.6007], ["Ga", 0.6721, 0.3382, 0.6011], ["Ga", 0.8414, 0.6703, 0.6002], ["Ga", 0.8452, 0.1747, 0.6034], ["N", 0.1727, 0.6728, 0.5894], ["N", 0.3404, 0.004, 0.5894], ["N", 0.1749, 0.1735, 0.5874], ["N", 0.3438, 0.5078, 0.5888], ["N", 0.5082, 0.8403, 0.587], ["N", 0.508, 0.343, 0.5882], ["N", 0.6716, 0.6689, 0.5885], ["N", 0.8407, 0.0065, 0.5878], ["N", 0.6766, 0.1714, 0.5887], ["N", 0.8437, 0.5028, 0.5885], ["N", 0.0096, 0.8414, 0.5887], ["N", 0.0105, 0.341, 0.5887], ["Ga", 0.1663, 0.6671, 0.547], ["Ga", 0.3335, 0.9999, 0.5467], ["Ga", 0.1676, 0.1679, 0.5459], ["Ga", 0.3352, 0.5002, 0.5469], ["Ga", 0.5008, 0.8342, 0.5454], ["Ga", 0.5014, 0.3359, 0.5466], ["Ga", 0.6657, 0.6651, 0.5466], ["Ga", 0.8345, 0.0016, 0.5461], ["Ga", 0.6686, 0.1675, 0.5465], ["Ga", 0.8352, 0.4999, 0.5466], ["Ga", 0.0018, 0.8347, 0.5466], ["Ga", 0.0016, 0.3348, 0.5469], ["N", 0.0, 0.5, 0.5327], ["N", 0.1667, 0.8333, 0.5327], ["N", 0.0, 0.0, 0.5327], ["N", 0.1667, 0.3333, 0.5327], ["N", 0.3333, 0.6667, 0.5327], ["N", 0.3333, 0.1667, 0.5327], ["N", 0.5, 0.5, 0.5327], ["N", 0.6667, 0.8333, 0.5327], ["N", 0.5, 0.0, 0.5327], ["N", 0.6667, 0.3333, 0.5327], ["N", 0.8333, 0.6667, 0.5327], ["N", 0.8333, 0.1667, 0.5327], ["Ga", 0.0, 0.5, 0.4907], ["Ga", 0.1667, 0.8333, 0.4907], ["Ga", 0.0, 0.0, 0.4907], ["Ga", 0.1667, 0.3333, 0.4907], ["Ga", 0.3333, 0.6667, 0.4907], ["Ga", 0.3333, 0.1667, 0.4907], ["Ga", 0.5, 0.5, 0.4907], ["Ga", 0.6667, 0.8333, 0.4907], ["Ga", 0.5, 0.0, 0.4907], ["Ga", 0.6667, 0.3333, 0.4907], ["Ga", 0.8333, 0.6667, 0.4907], ["Ga", 0.8333, 0.1667, 0.4907], ["N", 0.1667, 0.6667, 0.4769], ["N", 0.3333, 1.0, 0.4769], ["N", 0.1667, 0.1667, 0.4769], ["N", 0.3333, 0.5, 0.4769], ["N", 0.5, 0.8333, 0.4769], ["N", 0.5, 0.3333, 0.4769], ["N", 0.6667, 0.6667, 0.4769], ["N", 0.8333, 1.0, 0.4769], ["N", 0.6667, 0.1667, 0.4769], ["N", 0.8333, 0.5, 0.4769], ["N", 0.0, 0.8333, 0.4769], ["N", 1.0, 0.3333, 0.4769], ["Ga", 0.1667, 0.6667, 0.4349], ["Ga", 0.3333, 1.0, 0.4349], ["Ga", 0.1667, 0.1667, 0.4349], ["Ga", 0.3333, 0.5, 0.4349], ["Ga", 0.5, 0.8333, 0.4349], ["Ga", 0.5, 0.3333, 0.4349], ["Ga", 0.6667, 0.6667, 0.4349], ["Ga", 0.8333, 1.0, 0.4349], ["Ga", 0.6667, 0.1667, 0.4349], ["Ga", 0.8333, 0.5, 0.4349], ["Ga", 0.0, 0.8333, 0.4349], ["Ga", 1.0, 0.3333, 0.4349], ["N", 0.0, 0.5, 0.4212], ["N", 0.1667, 0.8333, 0.4212], ["N", 0.0, 0.0, 0.4212], ["N", 0.1667, 0.3333, 0.4212], ["N", 0.3333, 0.6667, 0.4212], ["N", 0.3333, 0.1667, 0.4212], ["N", 0.5, 0.5, 0.4212], ["N", 0.6667, 0.8333, 0.4212], ["N", 0.5, 0.0, 0.4212], ["N", 0.6667, 0.3333, 0.4212], ["N", 0.8333, 0.6667, 0.4212], ["N", 0.8333, 0.1667, 0.4212], ["Ga", 0.0, 0.5, 0.3792], ["Ga", 0.1667, 0.8333, 0.3792], ["Ga", 0.0, 0.0, 0.3792], ["Ga", 0.1667, 0.3333, 0.3792], ["Ga", 0.3333, 0.6667, 0.3792], ["Ga", 0.3333, 0.1667, 0.3792], ["Ga", 0.5, 0.5, 0.3792], ["Ga", 0.6667, 0.8333, 0.3792], ["Ga", 0.5, 0.0, 0.3792], ["Ga", 0.6667, 0.3333, 0.3792], ["Ga", 0.8333, 0.6667, 0.3792], ["Ga", 0.8333, 0.1667, 0.3792], ["N", 0.1667, 0.6667, 0.3655], ["N", 0.3333, 1.0, 0.3655], ["N", 0.1667, 0.1667, 0.3655], ["N", 0.3333, 0.5, 0.3655], ["N", 0.5, 0.8333, 0.3655], ["N", 0.5, 0.3333, 0.3655], ["N", 0.6667, 0.6667, 0.3655], ["N", 0.8333, 1.0, 0.3655], ["N", 0.6667, 0.1667, 0.3655], ["N", 0.8333, 0.5, 0.3655], ["N", 0.0, 0.8333, 0.3655], ["N", 1.0, 0.3333, 0.3655], ["H", 0.3333, 1.0, 0.3436], ["H", 0.1667, 0.1667, 0.3436], ["H", 0.3333, 0.5, 0.3436], ["H", 0.5, 0.8333, 0.3436], ["H", 0.6667, 0.6667, 0.3436], ["H", 0.6667, 0.1667, 0.3436], ["H", 0.8333, 0.5, 0.3436], ["H", 0.0, 0.8333, 0.3436], ["H", 1.0, 0.3333, 0.3436], ["Ga", 0.9937, 0.4928, 0.9963], ["Ga", 0.1603, 0.8262, 0.001], ["Ga", 0.9979, 0.9976, 0.0014], ["Ga", 0.1528, 0.3273, 0.0038], ["Ga", 0.3277, 0.6619, 1.0], ["Ga", 0.3292, 0.1663, 0.0027], ["Ga", 0.4864, 0.4956, 0.9976], ["Ga", 0.6634, 0.8226, 0.9981], ["Ga", 0.4915, 0.9925, 0.0039], ["Ga", 0.6577, 0.3283, 0.0017], ["Ga", 0.8223, 0.6565, 0.0026], ["Ga", 0.8214, 0.1611, 0.0006], ["N", 0.1601, 0.6599, 0.0137], ["N", 0.3263, 0.9962, 0.0144], ["N", 0.161, 0.1619, 0.0162], ["N", 0.3243, 0.4956, 0.0141], ["N", 0.5001, 0.8289, 0.0133], ["N", 0.4945, 0.3356, 0.0139], ["N", 0.6559, 0.6591, 0.0144], ["N", 0.8267, 0.9945, 0.012], ["N", 0.6576, 0.1606, 0.0152], ["N", 0.8289, 0.4921, 0.0137], ["N", 0.9934, 0.8273, 0.0131], ["N", 0.9842, 0.3271, 0.0149], ["Ga", 0.1654, 0.6646, 0.0554], ["Ga", 0.3321, 0.9995, 0.0566], ["Ga", 0.166, 0.1663, 0.057], ["Ga", 0.3334, 0.5, 0.0558], ["Ga", 0.5006, 0.8319, 0.0558], ["Ga", 0.4999, 0.3351, 0.0558], ["Ga", 0.6645, 0.6656, 0.0558], ["Ga", 0.8321, 0.9992, 0.0553], ["Ga", 0.6665, 0.1666, 0.0567], ["Ga", 0.8341, 0.4986, 0.0556], ["Ga", 0.9995, 0.8327, 0.0559], ["Ga", 0.9975, 0.3335, 0.0561], ["N", 0.0, 0.5, 0.0695], ["N", 0.1667, 0.8333, 0.0695], ["N", 0.0, 0.0, 0.0695], ["N", 0.1667, 0.3333, 0.0695], ["N", 0.3333, 0.6667, 0.0695], ["N", 0.3333, 0.1667, 0.0695], ["N", 0.5, 0.5, 0.0695], ["N", 0.6667, 0.8333, 0.0695], ["N", 0.5, 0.0, 0.0695], ["N", 0.6667, 0.3333, 0.0695], ["N", 0.8333, 0.6667, 0.0695], ["N", 0.8333, 0.1667, 0.0695], ["Ga", 0.0, 0.5, 0.1115], ["Ga", 0.1667, 0.8333, 0.1115], ["Ga", 0.0, 0.0, 0.1115], ["Ga", 0.1667, 0.3333, 0.1115], ["Ga", 0.3333, 0.6667, 0.1115], ["Ga", 0.3333, 0.1667, 0.1115], ["Ga", 0.5, 0.5, 0.1115], ["Ga", 0.6667, 0.8333, 0.1115], ["Ga", 0.5, 0.0, 0.1115], ["Ga", 0.6667, 0.3333, 0.1115], ["Ga", 0.8333, 0.6667, 0.1115], ["Ga", 0.8333, 0.1667, 0.1115], ["N", 0.1667, 0.6667, 0.1252], ["N", 0.3333, 1.0, 0.1252], ["N", 0.1667, 0.1667, 0.1252], ["N", 0.3333, 0.5, 0.1252], ["N", 0.5, 0.8333, 0.1252], ["N", 0.5, 0.3333, 0.1252], ["N", 0.6667, 0.6667, 0.1252], ["N", 0.8333, 1.0, 0.1252], ["N", 0.6667, 0.1667, 0.1252], ["N", 0.8333, 0.5, 0.1252], ["N", 0.0, 0.8333, 0.1252], ["N", 1.0, 0.3333, 0.1252], ["Ga", 0.1667, 0.6667, 0.1672], ["Ga", 0.3333, 1.0, 0.1672], ["Ga", 0.1667, 0.1667, 0.1672], ["Ga", 0.3333, 0.5, 0.1672], ["Ga", 0.5, 0.8333, 0.1672], ["Ga", 0.5, 0.3333, 0.1672], ["Ga", 0.6667, 0.6667, 0.1672], ["Ga", 0.8333, 1.0, 0.1672], ["Ga", 0.6667, 0.1667, 0.1672], ["Ga", 0.8333, 0.5, 0.1672], ["Ga", 0.0, 0.8333, 0.1672], ["Ga", 1.0, 0.3333, 0.1672], ["N", 0.0, 0.5, 0.181], ["N", 0.1667, 0.8333, 0.181], ["N", 0.0, 0.0, 0.181], ["N", 0.1667, 0.3333, 0.181], ["N", 0.3333, 0.6667, 0.181], ["N", 0.3333, 0.1667, 0.181], ["N", 0.5, 0.5, 0.181], ["N", 0.6667, 0.8333, 0.181], ["N", 0.5, 0.0, 0.181], ["N", 0.6667, 0.3333, 0.181], ["N", 0.8333, 0.6667, 0.181], ["N", 0.8333, 0.1667, 0.181], ["Ga", 0.0, 0.5, 0.223], ["Ga", 0.1667, 0.8333, 0.223], ["Ga", 0.0, 0.0, 0.223], ["Ga", 0.1667, 0.3333, 0.223], ["Ga", 0.3333, 0.6667, 0.223], ["Ga", 0.3333, 0.1667, 0.223], ["Ga", 0.5, 0.5, 0.223], ["Ga", 0.6667, 0.8333, 0.223], ["Ga", 0.5, 0.0, 0.223], ["Ga", 0.6667, 0.3333, 0.223], ["Ga", 0.8333, 0.6667, 0.223], ["Ga", 0.8333, 0.1667, 0.223], ["N", 0.1667, 0.6667, 0.2367], ["N", 0.3333, 1.0, 0.2367], ["N", 0.1667, 0.1667, 0.2367], ["N", 0.3333, 0.5, 0.2367], ["N", 0.5, 0.8333, 0.2367], ["N", 0.5, 0.3333, 0.2367], ["N", 0.6667, 0.6667, 0.2367], ["N", 0.8333, 1.0, 0.2367], ["N", 0.6667, 0.1667, 0.2367], ["N", 0.8333, 0.5, 0.2367], ["N", 0.0, 0.8333, 0.2367], ["N", 1.0, 0.3333, 0.2367], ["H", 0.3333, 1.0, 0.2586], ["H", 0.1667, 0.1667, 0.2586], ["H", 0.3333, 0.5, 0.2586], ["H", 0.5, 0.8333, 0.2586], ["H", 0.6667, 0.6667, 0.2586], ["H", 0.6667, 0.1667, 0.2586], ["H", 0.8333, 0.5, 0.2586], ["H", 0.0, 0.8333, 0.2586], ["H", 1.0, 0.3333, 0.2586], ["O", 0.6596, 0.2017, 0.8134], ["Sm", 0.954, 0.4395, 0.7783], ["O", 0.1964, 0.0461, 0.8006], ["Si", 0.0239, 0.1843, 0.6544], ["N", 0.5016, 0.6938, 0.8458], ["N", 0.1137, 0.2915, 0.9652], ["Sm", 0.8317, 0.4979, 0.6639], ["Si", 0.6114, 0.1343, 0.9495], ["N", 0.8833, 0.8314, 0.7643], ["Si", 0.7326, 0.3783, 0.7303], ["Sm", 0.3989, 0.2871, 0.7649], ["N", 0.7066, 0.5972, 0.9125], ["Si", 0.227, 0.8495, 0.8862], ["Si", 0.6765, 0.3606, 0.8193], ["N", 0.354, 0.694, 0.9595], ["O", 0.3532, 0.7031, 0.7573], ["O", 0.9809, 0.9866, 0.9045], ["Si", 0.6624, 0.6321, 0.9447], ["Sm", 0.3183, 0.2194, 0.8348], ["Sm", 0.4158, 0.2318, 0.9172], ["N", 0.485, 0.4906, 0.648], ["O", 0.9969, 0.2545, 0.7946], ["O", 0.3516, 0.1945, 0.64], ["Si", 0.5425, 0.0536, 0.8293], ["O", 0.3937, 0.0536, 0.8276], ["Si", 0.0896, 0.9664, 0.8856], ["O", 0.7097, 0.9304, 0.8929], ["N", 0.6084, 0.041, 0.8606], ["O", 0.6616, 0.8418, 0.6396], ["Sm", 0.9229, 0.6144, 0.9259], ["O", 0.0254, 0.5113, 0.6452], ["Sm", 0.4747, 0.8105, 0.8808], ["O", 0.0213, 0.0214, 0.9612], ["Si", 0.4205, 0.6229, 0.7401], ["O", 0.7532, 0.6228, 0.6932], ["O", 0.2244, 0.8115, 0.798], ["O", 0.5877, 0.9829, 0.7267], ["O", 0.5192, 0.8272, 0.6855], ["O", 0.7871, 0.9265, 0.6991], ["O", 0.7038, 0.3197, 0.6973], ["O", 0.527, 0.9922, 0.6421], ["O", 0.891, 0.192, 0.642], ["O", 0.9098, 0.4929, 0.8895], ["O", 0.265, 0.0147, 0.8951], ["O", 0.5281, 0.9351, 0.8072], ["Sm", 0.5559, 0.5528, 0.8759], ["Sm", 0.9027, 0.7225, 0.7279], ["Si", 0.7501, 0.0151, 0.8617], ["O", 0.1921, 0.7233, 0.694], ["Sm", 0.8331, 0.9956, 0.9321], ["O", 0.2074, 0.2094, 0.9195], ["Sm", 0.0975, 0.2477, 0.8833], ["O", 0.3574, 0.5754, 0.7073], ["Si", 0.345, 0.3322, 0.6535], ["O", 0.4162, 0.4838, 0.7514], ["N", 0.3243, 0.003, 0.693], ["O", 0.7383, 0.109, 0.9607], ["O", 0.1241, 0.0768, 0.8598], ["O", 0.7308, 0.6713, 0.8435], ["O", 0.6805, 0.3775, 0.8553], ["O", 0.7738, 0.9882, 0.7694], ["Si", 0.638, 0.8804, 0.7117], ["Sm", 0.1716, 0.0981, 0.7032], ["O", 0.291, 0.8043, 0.8606], ["O", 0.2161, 0.4711, 0.9243], ["Sm", 0.7697, 0.2737, 0.8835], ["O", 0.3081, 0.8189, 0.9138], ["N", 0.4035, 0.0466, 0.7656], ["O", 0.4644, 0.6448, 0.9088], ["O", 0.0074, 0.0342, 0.6409], ["Si", 0.3215, 0.8211, 0.9488], ["O", 0.4075, 0.3282, 0.8783], ["Sm", 0.5315, 0.5112, 0.7007], ["O", 0.7695, 0.9244, 0.8365], ["Sm", 0.6357, 0.0762, 0.7695], ["N", 0.4851, 0.525, 0.9564], ["N", 0.0516, 0.7929, 0.8852], ["O", 0.8448, 0.6688, 0.639], ["Sm", 0.5108, 0.1645, 0.6689], ["N", 0.602, 0.7457, 0.7363], ["O", 0.166, 0.5097, 0.8016], ["Si", 0.1588, 0.1753, 0.9526], ["N", 0.1873, 0.3276, 0.6441], ["O", 0.6702, 0.3282, 0.6403], ["O", 0.6016, 0.2607, 0.9645], ["O", 0.5273, 0.3431, 0.8085], ["O", 0.6312, 0.7374, 0.7943], ["Sm", 0.8855, 0.6048, 0.8516], ["O", 0.884, 0.1694, 0.8654], ["Si", 0.5253, 0.8468, 0.6511], ["Sm", 0.3569, 0.888, 0.7288], ["O", 0.9569, 0.2593, 0.9186], ["O", 0.1813, 0.8426, 0.6439], ["O", 0.4645, 0.9805, 0.9596], ["O", 0.7582, 0.2852, 0.7543], ["O", 0.8899, 0.5196, 0.735], ["O", 0.5992, 0.3985, 0.7374], ["O", 0.5971, 0.1621, 0.9161], ["Si", 0.6579, 0.7563, 0.8289], ["O", 0.1846, 0.8199, 0.9614], ["O", 0.1757, 0.3532, 0.8441], ["O", 0.6987, 0.7974, 0.9574], ["O", 0.3021, 0.1773, 0.9638], ["N", 0.0395, 0.8613, 0.6928], ["Si", 0.1486, 0.3581, 0.8097], ["O", 0.3769, 0.7121, 0.6401], ["O", 0.2584, 0.3112, 0.7981], ["N", 0.9938, 0.4769, 0.956], ["O", 0.3631, 0.2975, 0.6879], ["O", 0.1841, 0.1514, 0.7465], ["N", 0.8411, 0.4833, 0.8102], ["Si", 0.181, 0.8561, 0.6785], ["Sm", 0.0195, 0.0618, 0.7773], ["Si", 0.3759, 0.5779, 0.938], ["O", 0.0404, 0.1786, 0.6882], ["Si", 0.0615, 0.381, 0.9422], ["O", 0.7834, 0.6171, 0.9642], ["Sm", 0.3531, 0.7166, 0.8064], ["Si", 0.7274, 0.8225, 0.7655], ["Sm", 0.2206, 0.5635, 0.6703], ["Sm", 0.8539, 0.8355, 0.6653], ["Si", 0.2972, 0.9789, 0.7946]]}, "structure_after_r2scan": {"lattice_angstrom": [[9.567, 5.524, 0.0], [-9.567, 5.524, 0.0], [0.0, 0.0, 46.595]], "sites_fractional": [["Ga", 0.0063, 0.5014, 0.6034], ["Ga", 0.1683, 0.8364, 0.6044], ["Ga", 0.0056, 0.008, 0.6012], ["Ga", 0.1739, 0.3393, 0.6019], ["Ga", 0.3355, 0.6699, 0.5986], ["Ga", 0.3384, 0.1727, 0.6007], ["Ga", 0.5053, 0.5066, 0.6075], ["Ga", 0.6704, 0.8354, 0.5975], ["Ga", 0.5058, 0.0019, 0.6007], ["Ga", 0.6679, 0.335, 0.6013], ["Ga", 0.8367, 0.6659, 0.6002], ["Ga", 0.8408, 0.1724, 0.6024], ["N", 0.1681, 0.6716, 0.5886], ["N", 0.3375, 0.0027, 0.5895], ["N", 0.1715, 0.1707, 0.5874], ["N", 0.3398, 0.5049, 0.5883], ["N", 0.5025, 0.8367, 0.5863], ["N", 0.5042, 0.3408, 0.5883], ["N", 0.6676, 0.6656, 0.5881], ["N", 0.8376, 0.0044, 0.5875], ["N", 0.6718, 0.1677, 0.5885], ["N", 0.8393, 0.4993, 0.588], ["N", 0.0047, 0.8394, 0.5889], ["N", 0.0071, 0.3381, 0.5879], ["Ga", 0.1656, 0.667, 0.5467], ["Ga", 0.3333, 0.0001, 0.547], ["Ga", 0.1673, 0.1675, 0.5461], ["Ga", 0.3349, 0.4997, 0.5468], ["Ga", 0.4999, 0.834, 0.5451], ["Ga", 0.5009, 0.3356, 0.5469], ["Ga", 0.6653, 0.6642, 0.5465], ["Ga", 0.8347, 0.0016, 0.546], ["Ga", 0.6679, 0.1671, 0.5466], ["Ga", 0.8345, 0.4994, 0.5465], ["Ga", 0.0011, 0.8345, 0.5468], ["Ga", 0.0013, 0.3345, 0.5466], ["N", 0.0, 0.5, 0.5327], ["N", 0.1667, 0.8333, 0.5327], ["N", 0.0, 0.0, 0.5327], ["N", 0.1667, 0.3333, 0.5327], ["N", 0.3333, 0.6667, 0.5327], ["N", 0.3333, 0.1667, 0.5327], ["N", 0.5, 0.5, 0.5327], ["N", 0.6667, 0.8333, 0.5327], ["N", 0.5, 0.0, 0.5327], ["N", 0.6667, 0.3333, 0.5327], ["N", 0.8333, 0.6667, 0.5327], ["N", 0.8333, 0.1667, 0.5327], ["Ga", 0.0, 0.5, 0.4907], ["Ga", 0.1667, 0.8333, 0.4907], ["Ga", 0.0, 0.0, 0.4907], ["Ga", 0.1667, 0.3333, 0.4907], ["Ga", 0.3333, 0.6667, 0.4907], ["Ga", 0.3333, 0.1667, 0.4907], ["Ga", 0.5, 0.5, 0.4907], ["Ga", 0.6667, 0.8333, 0.4907], ["Ga", 0.5, 0.0, 0.4907], ["Ga", 0.6667, 0.3333, 0.4907], ["Ga", 0.8333, 0.6667, 0.4907], ["Ga", 0.8333, 0.1667, 0.4907], ["N", 0.1667, 0.6667, 0.4769], ["N", 0.3333, 1.0, 0.4769], ["N", 0.1667, 0.1667, 0.4769], ["N", 0.3333, 0.5, 0.4769], ["N", 0.5, 0.8333, 0.4769], ["N", 0.5, 0.3333, 0.4769], ["N", 0.6667, 0.6667, 0.4769], ["N", 0.8333, 1.0, 0.4769], ["N", 0.6667, 0.1667, 0.4769], ["N", 0.8333, 0.5, 0.4769], ["N", 0.0, 0.8333, 0.4769], ["N", 1.0, 0.3333, 0.4769], ["Ga", 0.1667, 0.6667, 0.4349], ["Ga", 0.3333, 1.0, 0.4349], ["Ga", 0.1667, 0.1667, 0.4349], ["Ga", 0.3333, 0.5, 0.4349], ["Ga", 0.5, 0.8333, 0.4349], ["Ga", 0.5, 0.3333, 0.4349], ["Ga", 0.6667, 0.6667, 0.4349], ["Ga", 0.8333, 1.0, 0.4349], ["Ga", 0.6667, 0.1667, 0.4349], ["Ga", 0.8333, 0.5, 0.4349], ["Ga", 0.0, 0.8333, 0.4349], ["Ga", 1.0, 0.3333, 0.4349], ["N", 0.0, 0.5, 0.4212], ["N", 0.1667, 0.8333, 0.4212], ["N", 0.0, 0.0, 0.4212], ["N", 0.1667, 0.3333, 0.4212], ["N", 0.3333, 0.6667, 0.4212], ["N", 0.3333, 0.1667, 0.4212], ["N", 0.5, 0.5, 0.4212], ["N", 0.6667, 0.8333, 0.4212], ["N", 0.5, 0.0, 0.4212], ["N", 0.6667, 0.3333, 0.4212], ["N", 0.8333, 0.6667, 0.4212], ["N", 0.8333, 0.1667, 0.4212], ["Ga", 0.0, 0.5, 0.3792], ["Ga", 0.1667, 0.8333, 0.3792], ["Ga", 0.0, 0.0, 0.3792], ["Ga", 0.1667, 0.3333, 0.3792], ["Ga", 0.3333, 0.6667, 0.3792], ["Ga", 0.3333, 0.1667, 0.3792], ["Ga", 0.5, 0.5, 0.3792], ["Ga", 0.6667, 0.8333, 0.3792], ["Ga", 0.5, 0.0, 0.3792], ["Ga", 0.6667, 0.3333, 0.3792], ["Ga", 0.8333, 0.6667, 0.3792], ["Ga", 0.8333, 0.1667, 0.3792], ["N", 0.1667, 0.6667, 0.3655], ["N", 0.3333, 1.0, 0.3655], ["N", 0.1667, 0.1667, 0.3655], ["N", 0.3333, 0.5, 0.3655], ["N", 0.5, 0.8333, 0.3655], ["N", 0.5, 0.3333, 0.3655], ["N", 0.6667, 0.6667, 0.3655], ["N", 0.8333, 1.0, 0.3655], ["N", 0.6667, 0.1667, 0.3655], ["N", 0.8333, 0.5, 0.3655], ["N", 0.0, 0.8333, 0.3655], ["N", 1.0, 0.3333, 0.3655], ["H", 0.3333, 1.0, 0.3436], ["H", 0.1667, 0.1667, 0.3436], ["H", 0.3333, 0.5, 0.3436], ["H", 0.5, 0.8333, 0.3436], ["H", 0.6667, 0.6667, 0.3436], ["H", 0.6667, 0.1667, 0.3436], ["H", 0.8333, 0.5, 0.3436], ["H", 0.0, 0.8333, 0.3436], ["H", 1.0, 0.3333, 0.3436], ["Ga", 0.9971, 0.4961, 0.9952], ["Ga", 0.1648, 0.8294, 0.0001], ["Ga", 0.0016, 0.9982, 0.003], ["Ga", 0.1534, 0.3275, 0.003], ["Ga", 0.3303, 0.6643, 0.9992], ["Ga", 0.3337, 0.1698, 0.0033], ["Ga", 0.4911, 0.4987, 0.998], ["Ga", 0.6666, 0.8264, 0.9975], ["Ga", 0.4959, 0.9958, 0.0034], ["Ga", 0.6616, 0.3309, 0.0012], ["Ga", 0.8262, 0.6595, 0.002], ["Ga", 0.8263, 0.1641, 0.0], ["N", 0.1638, 0.6631, 0.0134], ["N", 0.3304, 0.9992, 0.0142], ["N", 0.1653, 0.1653, 0.0165], ["N", 0.3258, 0.4967, 0.0135], ["N", 0.5025, 0.8313, 0.0132], ["N", 0.4993, 0.3383, 0.0142], ["N", 0.6598, 0.663, 0.0142], ["N", 0.83, 0.9967, 0.0122], ["N", 0.6614, 0.163, 0.0149], ["N", 0.8319, 0.4947, 0.0133], ["N", 0.9976, 0.8278, 0.0136], ["N", 0.9875, 0.3299, 0.0147], ["Ga", 0.1657, 0.6649, 0.055], ["Ga", 0.3323, 0.9995, 0.0563], ["Ga", 0.1666, 0.1671, 0.0572], ["Ga", 0.3331, 0.5001, 0.0554], ["Ga", 0.5008, 0.832, 0.0555], ["Ga", 0.5008, 0.3356, 0.0559], ["Ga", 0.6652, 0.6662, 0.0556], ["Ga", 0.8319, 0.9995, 0.0552], ["Ga", 0.6668, 0.1669, 0.0564], ["Ga", 0.8345, 0.4989, 0.0552], ["Ga", 0.0001, 0.8321, 0.0559], ["Ga", 0.9977, 0.3338, 0.0558], ["N", 0.0, 0.5, 0.0695], ["N", 0.1667, 0.8333, 0.0695], ["N", 0.0, 0.0, 0.0695], ["N", 0.1667, 0.3333, 0.0695], ["N", 0.3333, 0.6667, 0.0695], ["N", 0.3333, 0.1667, 0.0695], ["N", 0.5, 0.5, 0.0695], ["N", 0.6667, 0.8333, 0.0695], ["N", 0.5, 0.0, 0.0695], ["N", 0.6667, 0.3333, 0.0695], ["N", 0.8333, 0.6667, 0.0695], ["N", 0.8333, 0.1667, 0.0695], ["Ga", 0.0, 0.5, 0.1115], ["Ga", 0.1667, 0.8333, 0.1115], ["Ga", 0.0, 0.0, 0.1115], ["Ga", 0.1667, 0.3333, 0.1115], ["Ga", 0.3333, 0.6667, 0.1115], ["Ga", 0.3333, 0.1667, 0.1115], ["Ga", 0.5, 0.5, 0.1115], ["Ga", 0.6667, 0.8333, 0.1115], ["Ga", 0.5, 0.0, 0.1115], ["Ga", 0.6667, 0.3333, 0.1115], ["Ga", 0.8333, 0.6667, 0.1115], ["Ga", 0.8333, 0.1667, 0.1115], ["N", 0.1667, 0.6667, 0.1252], ["N", 0.3333, 1.0, 0.1252], ["N", 0.1667, 0.1667, 0.1252], ["N", 0.3333, 0.5, 0.1252], ["N", 0.5, 0.8333, 0.1252], ["N", 0.5, 0.3333, 0.1252], ["N", 0.6667, 0.6667, 0.1252], ["N", 0.8333, 1.0, 0.1252], ["N", 0.6667, 0.1667, 0.1252], ["N", 0.8333, 0.5, 0.1252], ["N", 0.0, 0.8333, 0.1252], ["N", 1.0, 0.3333, 0.1252], ["Ga", 0.1667, 0.6667, 0.1672], ["Ga", 0.3333, 1.0, 0.1672], ["Ga", 0.1667, 0.1667, 0.1672], ["Ga", 0.3333, 0.5, 0.1672], ["Ga", 0.5, 0.8333, 0.1672], ["Ga", 0.5, 0.3333, 0.1672], ["Ga", 0.6667, 0.6667, 0.1672], ["Ga", 0.8333, 1.0, 0.1672], ["Ga", 0.6667, 0.1667, 0.1672], ["Ga", 0.8333, 0.5, 0.1672], ["Ga", 0.0, 0.8333, 0.1672], ["Ga", 1.0, 0.3333, 0.1672], ["N", 0.0, 0.5, 0.181], ["N", 0.1667, 0.8333, 0.181], ["N", 0.0, 0.0, 0.181], ["N", 0.1667, 0.3333, 0.181], ["N", 0.3333, 0.6667, 0.181], ["N", 0.3333, 0.1667, 0.181], ["N", 0.5, 0.5, 0.181], ["N", 0.6667, 0.8333, 0.181], ["N", 0.5, 0.0, 0.181], ["N", 0.6667, 0.3333, 0.181], ["N", 0.8333, 0.6667, 0.181], ["N", 0.8333, 0.1667, 0.181], ["Ga", 0.0, 0.5, 0.223], ["Ga", 0.1667, 0.8333, 0.223], ["Ga", 0.0, 0.0, 0.223], ["Ga", 0.1667, 0.3333, 0.223], ["Ga", 0.3333, 0.6667, 0.223], ["Ga", 0.3333, 0.1667, 0.223], ["Ga", 0.5, 0.5, 0.223], ["Ga", 0.6667, 0.8333, 0.223], ["Ga", 0.5, 0.0, 0.223], ["Ga", 0.6667, 0.3333, 0.223], ["Ga", 0.8333, 0.6667, 0.223], ["Ga", 0.8333, 0.1667, 0.223], ["N", 0.1667, 0.6667, 0.2367], ["N", 0.3333, 1.0, 0.2367], ["N", 0.1667, 0.1667, 0.2367], ["N", 0.3333, 0.5, 0.2367], ["N", 0.5, 0.8333, 0.2367], ["N", 0.5, 0.3333, 0.2367], ["N", 0.6667, 0.6667, 0.2367], ["N", 0.8333, 1.0, 0.2367], ["N", 0.6667, 0.1667, 0.2367], ["N", 0.8333, 0.5, 0.2367], ["N", 0.0, 0.8333, 0.2367], ["N", 1.0, 0.3333, 0.2367], ["H", 0.3333, 1.0, 0.2586], ["H", 0.1667, 0.1667, 0.2586], ["H", 0.3333, 0.5, 0.2586], ["H", 0.5, 0.8333, 0.2586], ["H", 0.6667, 0.6667, 0.2586], ["H", 0.6667, 0.1667, 0.2586], ["H", 0.8333, 0.5, 0.2586], ["H", 0.0, 0.8333, 0.2586], ["H", 1.0, 0.3333, 0.2586], ["O", 0.6404, 0.1835, 0.8111], ["Sm", 0.9225, 0.3896, 0.7787], ["O", 0.1725, 0.0115, 0.809], ["Si", 0.0151, 0.1863, 0.6541], ["N", 0.5383, 0.7033, 0.8475], ["N", 0.1037, 0.2799, 0.9645], ["Sm", 0.8292, 0.4865, 0.6654], ["Si", 0.6256, 0.1422, 0.949], ["N", 0.8786, 0.8191, 0.7631], ["Si", 0.7095, 0.3528, 0.7305], ["Sm", 0.3857, 0.2836, 0.7675], ["N", 0.7091, 0.6059, 0.9127], ["Si", 0.2664, 0.8694, 0.8836], ["Si", 0.6621, 0.3419, 0.8211], ["N", 0.3624, 0.6993, 0.9587], ["O", 0.3833, 0.7264, 0.7672], ["O", 0.9895, 0.9112, 0.9127], ["Si", 0.6674, 0.6399, 0.9451], ["Sm", 0.334, 0.1985, 0.8403], ["Sm", 0.4322, 0.2491, 0.9192], ["N", 0.476, 0.4886, 0.648], ["O", 0.9882, 0.2406, 0.801], ["O", 0.3445, 0.1931, 0.6405], ["Si", 0.5461, 0.041, 0.8309], ["O", 0.3895, 0.0301, 0.83], ["Si", 0.1085, 0.9696, 0.8882], ["O", 0.768, 0.9544, 0.8886], ["N", 0.6421, 0.0547, 0.8595], ["O", 0.648, 0.8316, 0.637], ["Sm", 0.9385, 0.6579, 0.9189], ["O", 0.0235, 0.5057, 0.6432], ["Sm", 0.5235, 0.8266, 0.8842], ["O", 0.038, 0.0167, 0.9639], ["Si", 0.4126, 0.6297, 0.7457], ["O", 0.7499, 0.6165, 0.6948], ["O", 0.1801, 0.7738, 0.8104], ["O", 0.5515, 0.9608, 0.722], ["O", 0.5056, 0.7878, 0.6832], ["O", 0.77, 0.9328, 0.6977], ["O", 0.686, 0.2999, 0.6974], ["O", 0.5151, 0.9763, 0.6419], ["O", 0.8825, 0.1919, 0.6408], ["O", 0.9052, 0.5259, 0.8804], ["O", 0.2989, 0.0369, 0.8915], ["O", 0.5195, 0.9117, 0.8111], ["Sm", 0.5908, 0.5461, 0.8713], ["Sm", 0.9172, 0.709, 0.728], ["Si", 0.79, 0.0399, 0.8579], ["O", 0.1363, 0.7009, 0.6931], ["Sm", 0.8669, 0.0073, 0.9311], ["O", 0.1874, 0.1804, 0.9197], ["Sm", 0.1446, 0.3043, 0.8824], ["O", 0.3174, 0.6025, 0.7168], ["Si", 0.3366, 0.3296, 0.654], ["O", 0.404, 0.4824, 0.7521], ["N", 0.3029, 0.9853, 0.694], ["O", 0.7536, 0.1201, 0.9604], ["O", 0.1142, 0.0862, 0.8664], ["O", 0.7736, 0.6952, 0.8384], ["O", 0.6231, 0.3306, 0.8561], ["O", 0.7655, 0.9786, 0.7664], ["Si", 0.6185, 0.8676, 0.7103], ["Sm", 0.148, 0.0971, 0.7064], ["O", 0.3362, 0.812, 0.8613], ["O", 0.2254, 0.4685, 0.9255], ["Sm", 0.7924, 0.2946, 0.8812], ["O", 0.3345, 0.8403, 0.9136], ["N", 0.3481, 0.9839, 0.7688], ["O", 0.4716, 0.6363, 0.9089], ["O", 0.9992, 0.0358, 0.6411], ["Si", 0.3358, 0.831, 0.9483], ["O", 0.386, 0.3411, 0.8811], ["Sm", 0.526, 0.5139, 0.7037], ["O", 0.7977, 0.9441, 0.8315], ["Sm", 0.5908, 0.0284, 0.769], ["N", 0.492, 0.5281, 0.9571], ["N", 0.0964, 0.8123, 0.8788], ["O", 0.8322, 0.6541, 0.6387], ["Sm", 0.4979, 0.1456, 0.6704], ["N", 0.5922, 0.7378, 0.7354], ["O", 0.1655, 0.4915, 0.7903], ["Si", 0.1632, 0.1717, 0.9537], ["N", 0.18, 0.3244, 0.643], ["O", 0.663, 0.3189, 0.64], ["O", 0.6103, 0.2671, 0.9636], ["O", 0.5224, 0.3381, 0.808], ["O", 0.6381, 0.7358, 0.7935], ["Sm", 0.9608, 0.6635, 0.8379], ["O", 0.9198, 0.1965, 0.8614], ["Si", 0.511, 0.829, 0.6499], ["Sm", 0.314, 0.8412, 0.7286], ["O", 0.9701, 0.2767, 0.916], ["O", 0.1689, 0.8422, 0.6433], ["O", 0.4794, 0.9881, 0.9598], ["O", 0.7144, 0.2481, 0.7542], ["O", 0.8707, 0.4845, 0.7348], ["O", 0.5813, 0.3837, 0.7366], ["O", 0.6113, 0.1663, 0.9156], ["Si", 0.6847, 0.7701, 0.8272], ["O", 0.2007, 0.8323, 0.9609], ["O", 0.1884, 0.4362, 0.8423], ["O", 0.701, 0.8062, 0.9565], ["O", 0.315, 0.1939, 0.9643], ["N", 0.0224, 0.866, 0.6916], ["Si", 0.1461, 0.3619, 0.8104], ["O", 0.3598, 0.7003, 0.6387], ["O", 0.246, 0.292, 0.8067], ["N", 0.0033, 0.4832, 0.9555], ["O", 0.3431, 0.2987, 0.6887], ["O", 0.1651, 0.1457, 0.7517], ["N", 0.8297, 0.456, 0.8134], ["Si", 0.1577, 0.8518, 0.6779], ["Sm", 0.0036, 0.0435, 0.7851], ["Si", 0.3858, 0.5809, 0.9383], ["O", 0.03, 0.1954, 0.6881], ["Si", 0.0655, 0.384, 0.9422], ["O", 0.7926, 0.6313, 0.9637], ["Sm", 0.339, 0.6856, 0.8162], ["Si", 0.7248, 0.8144, 0.7636], ["Sm", 0.2063, 0.5491, 0.6718], ["Sm", 0.834, 0.826, 0.665], ["Si", 0.2664, 0.9399, 0.8006]]}, "definitions": "The barrier for holes is the channel's valence edge less the insulator's, and that for electrons is the insulator's conduction edge less the channel's. By our own rule, the glass's valence edge passes over one filled level for every 20 anions, which in oxides usually puts it 0.2 to 0.7 eV under the highest, and with nitrogen can put it further. Its conduction edge passes over up to as many empty levels that are spread over fewer than ten atoms.", "run_times": ["r²SCAN and HSE06 on the channel's crystal in our DFT code (4 atoms): 11 s on 16 vCPUs (Intel Xeon).", "melt, quench and vibrations of the glass with PET-MAD, 6 runs (109 atoms): 1,698 to 2,359 s each on 4 vCPUs (AMD EPYC).", "r²SCAN relaxation of the glass in our DFT code, 6 runs (109 atoms): 157 to 579 s each on 16 vCPUs (AMD EPYC, Intel Xeon).", "levels of the glass in our DFT code, once with HSE06 and twice with dielectric-dependent PBE0, 6 runs (109 atoms): 177 to 545 s each on 16 vCPUs (AMD EPYC, Intel Xeon).", "melt and quench of the insulator on the channel with PET-MAD, 10 runs (290 atoms): 582 to 1,493 s each on 16 vCPUs (AMD EPYC, Intel Xeon).", "r²SCAN relaxation of the stack in our DFT code, 10 runs (380 atoms): 425 to 920 s each on 16 vCPUs (AMD EPYC, Intel Xeon)."]}